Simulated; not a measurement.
{"formula": "GaN", "space_group": "P6_3mc", "property": "core-level binding energy in X-ray photoemission", "of": {"line": "Ga 2p3/2"}, "method": {"name": "HSE06 without the valence electrons' spin–orbit coupling, with a core electron taken out of one atom in a supercell of 72 atoms, and the valence electrons relaxed (ΔSCF)", "program": "dft", "known_error": "In our tests without moments, this calculation in HSE06 put 15 measured lines of elements past Ti too low by 0.4 to 2.8 eV, so only differences between one element's crystals should be set against measurements."}, "notes": ["The hole leaves the supercell charged. The DFT code adds 0.40 eV for its periodic images, with the electrons' permittivity of 5.4 to 5.5 that it gives in r²SCAN.", "Counted from the valence band's top, an energy tells as much of that top as of the atom's charge, and a spectrum that is counted from the Fermi level would lie higher.", "The energies are the calculation's own, with no measured line to set their scale. In the supercell, the DFT code's search for a lower state of the electrons was off. Satellites, vibrations and surfaces are left out.", "The remaining notes are on the crystal's structure and ground state.", "The gap in r²SCAN is typically 20 to 30% too narrow, by our tests."], "structure": {"cell": {"a": 3.183, "c": 5.183}, "sites": [["Ga", "2b", "1/3", "2/3", 0], ["N", "2b", "1/3", "2/3", 0.3768]], "relaxed_in": "r²SCAN", "starting_structure": "a calculated one from the Materials Project"}, "values": {"binding_energy_from_the_valence_band_top_eV": 1112.39, "counted_from": "the valence band's top"}, "ground_state": {"method": "r²SCAN", "program": "dft", "energy_above_hull_meV_per_atom": 0, "magnetic_order": "none"}, "notes_on_the_results": {"notes": ["The same calculation in plain r²SCAN gives 1118.37 eV. Part of that difference is the core's own, and alike in all of the element's crystals."]}, "run_times": {"this_property": ["HSE06 single point (4 atoms, 144 k-points): 6 s on 16 vCPUs (AMD EPYC).", "r²SCAN DFPT permittivity and Born charges with their ground state (4 atoms, 486 k-points, 486-point k-mesh for the density and further k-points of its own for the field's response): 10 s on 4 vCPUs (AMD EPYC).", "pydefect, image-charge correction: 1 s on 4 vCPUs (AMD EPYC).", "HSE06 ΔSCF core-level binding energy from a ground state and a spin-polarised core-hole run (72 atoms, 2×2×2 k-mesh): 18 min on 16 vCPUs (AMD EPYC).", "r²SCAN single point (4 atoms, 144 k-points): 3 s on 4 vCPUs (AMD EPYC).", "r²SCAN ΔSCF core-level binding energy from a ground state and a spin-polarised core-hole run (72 atoms, 2×2×2 k-mesh): 39 s on 16 vCPUs (AMD EPYC).", "Together these used 5.0 vCPU-hours."]}}